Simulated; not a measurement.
{"formula": "Y4SiAs2S", "space_group": "P2/m", "property": "relaxed structure and formation energy", "method": {"name": "r²SCAN", "program": "dft", "known_error": "On compounds other than oxides and halides in our tests, it missed measured formation enthalpies by 0.06 eV per atom and volumes by 1.6% on average. Its competing phases and elements may have used any of our builds. Put on one zero, their energies agreed within 0.13 meV per atom in nine of ten, but about one magnetic run in fifty ended in another state."}, "notes": ["A learned potential took the relaxation's first steps, and DFT finished it. No distortion of lower symmetry was looked for, except any that an order of spins or orbitals brings, so the crystal may be unstable against one.", "The hull is built from a list of measured and predicted phases of these elements, in the same method. Most of those were relaxed by a learned potential and then loosely by DFT, which in a few left the potential's cell as it was.", "In our tests the cohesive energies of 22 transition metals missed by 0.4 eV per atom on average, and a compound carries its elements' errors in proportion.", "The states at the Fermi level are averaged over about 0.1 eV.", "A label such as Y1 counts that element's sites, in the structure's order.", "The formation energy is relative to hcp Y (ferromagnetic in r²SCAN, unlike the real metal; the moments lower that metal by about 40 meV per Y atom), diamond Si, black As (not its usual form) and orthorhombic S₈.", "Our list of phases has no other structure of this formula, so none was compared."], "structure": {"cell": {"a": 7.065, "b": 4.076, "c": 7.074, "beta": 109.31}, "sites": [["Y", "2m", 0.2497, 0, 0.7545], ["Y", "2n", 0.2475, 0.5, 0.2484], ["Si", "1a", 0, 0, 0], ["As", "1e", 0.5, 0.5, 0], ["As", "1g", 0.5, 0, 0.5], ["S", "1f", 0, 0.5, 0.5]], "relaxed_in": "r²SCAN", "before_relaxation": {"source": "a calculated one from the Alexandria database", "space_group": "P2/m", "cell": {"a": 7.072, "b": 4.068, "c": 7.084, "beta": 109.34}, "sites": [["Y", "2m", 0.2486, 0, 0.7532], ["Y", "2n", 0.2474, 0.5, 0.249], ["Si", "1a", 0, 0, 0], ["As", "1e", 0.5, 0.5, 0], ["As", "1g", 0.5, 0, 0.5], ["S", "1f", 0, 0.5, 0.5]]}}, "values": {"formation_energy_eV_per_atom": -1.702, "energy_above_hull_meV_per_atom": 35, "cohesive_energy_eV_per_atom": 5.43, "band_gap_eV": 0.0, "states_at_fermi_level_per_eV_per_atom": 0.12, "unenhanced_sommerfeld_coefficient_mJ_per_K2_per_mol_of_atoms": 0.28, "density_g_per_cm3": 4.89, "volume_Å3_per_atom": 24.03, "magnetic_order": "none", "dimensions_of_bonding": 3, "is_polar": false, "nearest_neighbours_Å": {"Y–Si": 2.86, "Y–As": 2.87, "Y–S": 2.88}, "neighbours": {"Y1": "1 Si at 2.86 Å, 3 As (2 at 2.87 and 1 at 2.91 Å) and 2 S at 2.90 Å", "Y2": "2 Si at 2.88 Å, 1 S at 2.88 Å and 3 As (1 at 2.89 and 2 at 2.90 Å)", "Si": "6 Y (2 at 2.86 and 4 at 2.88 Å) [octahedron]", "As1": "6 Y (4 at 2.87 and 2 at 2.89 Å)", "As2": "6 Y (4 at 2.90 and 2 at 2.91 Å)", "S": "6 Y (2 at 2.88 and 4 at 2.90 Å)"}, "lowest_mixture_of_other_formulas": [{"formula": "Y6As5S", "space_group": "C2/m", "share_of_atoms": 0.6, "formation_energy_eV_per_atom": -1.928, "structure_is_from": "Alexandria"}, {"formula": "Y3SiS2", "space_group": "Immm", "share_of_atoms": 0.225, "formation_energy_eV_per_atom": -1.88, "structure_is_from": "the Materials Project"}, {"formula": "YSi", "space_group": "Cmcm", "share_of_atoms": 0.175, "formation_energy_eV_per_atom": -0.9, "structure_is_from": "the Materials Project"}], "energy_above_that_mixture_meV_per_atom": 35}, "notes_on_the_results": {"notes": ["Through its 3 As and 2 S, Y1 shares edges with 8 Y, and corners with 9 Y (Y–As/S–Y 89 to 180°). Through its 3 As and 1 S, Y2 shares edges with 5 Y, and corners with 10 Y (Y–As/S–Y 89 to 180°). That count leaves out Si.", "No lower state came from starting with parallel spins.", "Its electrons could fill whole bands, but these overlap the next by at least 1.19 eV."]}, "run_times": {"relaxation_and_ground_state": ["The learned potential PET-MAD, first guess at the structure, which DFT may not use (8 atoms): 18 s on 4 vCPUs (AMD EPYC).", "r²SCAN single point, 4 runs (8 atoms): from 9 s (168 k-points, light settings) to 18 s (168 k-points, spin-polarised, light settings) on 4 vCPUs (AMD EPYC), summing to 59 s.", "r²SCAN single point (8 atoms, 432 k-points): 9 s on 16 vCPUs (AMD EPYC).", "r²SCAN relaxation (8 atoms, 224 k-points, 5 steps): 12 s on 16 vCPUs (AMD EPYC).", "r²SCAN single point with band energies (8 atoms, 240 k-points, bands at 298 k-points): 9 s on 16 vCPUs (AMD EPYC).", "Together these used 13 vCPU-minutes."]}}